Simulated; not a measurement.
{"formula": "BaMg2P2", "space_group": "P-3m1", "property": "lattice thermal conductivity", "of": {"temperature_K": 600}, "method": {"name": "the phonons' Boltzmann equation with three-phonon, four-phonon and isotope scattering, and wave-like tunnelling between branches, on forces from r²SCAN+rVV10", "program": "The DFT code, phono3py 4.13 and FourPhonon 1.3, with our own scripts for the force constants", "known_error": "In our test of r²SCAN near 300 K on 44 crystals that are bonded in three dimensions, it lay typically 13% above single crystals' measured values and 50% above polycrystals', and one in ten was off by a factor of 2."}, "notes": ["The crystal is taken as perfectly ordered, and any mixing of its elements on one kind of site, as in a solid solution, would usually lower the conductivity, and greatly if their masses differ widely.", "The conductivity is a mean over directions, for the perfect lattice as it is at 0 K, whether or not that survives to this temperature.", "The force constants were fitted to the forces in 114 randomly displaced supercells, with Born charges found by perturbation theory with r²SCAN.", "The strongest bonds set the cubic forces' share, which says little of a loosely held atom.", "The carriers' medians are weighted by the heat that each mode carries, and that of the free path needn't be the product of the other two. These medians follow whichever modes still carry the heat, so more scattering can raise them.", "Branches are counted from the lowest at each wavevector.", "The phonons' mesh has 2,601 wavevectors, and a listed mode's share of the heat is that of all its equivalent wavevectors together. The modes nearest Γ also stand for the longer waves that the mesh misses, so their shares, and those of the lowest frequencies, depend on the mesh.", "Tunnelling between branches is in the conductivity, and is left out of the shares of the heat and of the medians.", "The grains' walls are taken to scatter every phonon. The values by axis within one grain have the bulk crystal's tunnelling.", "Wavevectors q are in the reciprocal axes of the conventional cell.", "The remaining notes are on the crystal's structure and ground state.", "The gap in r²SCAN+rVV10 is typically 20 to 30% too narrow, by our tests."], "structure": {"cell": {"a": 4.354, "c": 7.581}, "sites": [["Ba", "1a", 0, 0, 0], ["Mg", "2d", "1/3", "2/3", 0.3772], ["P", "2d", "1/3", "2/3", 0.7231]], "relaxed_in": "r²SCAN+rVV10", "starting_structure": "a calculated one from the Materials Project"}, "values": {"conductivity_W_per_m_K": 3.3, "conductivity_by_axis_W_per_m_K": {"a": 3.6, "b": 3.6, "c": 2.6}, "isotopically_pure_conductivity_W_per_m_K": 3.3, "conductivity_in_100_nm_grains_W_per_m_K": 2.3, "conductivity_by_axis_within_one_100_nm_grain_W_per_m_K": {"a": 2.7, "b": 2.7, "c": 1.5}, "frequency_below_which_heat_is_carried_in_100_nm_grains_cm-1": {"50%": 77, "90%": 211}, "percent_of_heat_by_the_lowest_three_branches_in_100_nm_grains": 59, "lattice_thermal_diffusivity_mm2_per_s": 2.0, "isochoric_heat_capacity_MJ_per_m3_K": 1.62, "heat_carriers": {"median_free_path_nm": 24, "median_speed_km_per_s": 3.0, "median_lifetime_ps": 8.3, "percent_of_heat_capacity_that_carries_half_the_heat": 1.0}, "frequency_below_which_heat_is_carried_cm-1": {"50%": 57, "90%": 200}, "percent_of_heat_by_frequency_cm-1": {"0 to 25": 14, "25 to 50": 29, "50 to 75": 20, "75 to 100": 7, "100 to 125": 3, "125 to 150": 5, "150 to 175": 5, "175 to 200": 7, "200 to 225": 5, "over 225": 4}, "percent_of_heat_by_branch": {"1": 27, "2": 18, "3": 26, "4": 4, "5": 4, "6": 7, "7 to 15": 14}, "modes_that_carry_the_most_heat": [{"branch": 3, "at": "q = (1/17, 0, 0)", "equivalent_wavevectors": 6, "frequency_cm-1": 29, "speed_km_per_s": 5.5, "lifetime_ps": 37, "percent_of_heat": 5.0}, {"branch": 3, "at": "q = (0, 0, 1/9)", "equivalent_wavevectors": 2, "frequency_cm-1": 28, "speed_km_per_s": 5.6, "lifetime_ps": 99, "percent_of_heat": 4.8}, {"branch": 2, "at": "q = (1/17, 0, 1/9)", "equivalent_wavevectors": 6, "frequency_cm-1": 24, "speed_km_per_s": 3.3, "lifetime_ps": 75, "percent_of_heat": 3.1}, {"branch": 1, "at": "q = (1/17, 0, 0)", "equivalent_wavevectors": 6, "frequency_cm-1": 17, "speed_km_per_s": 3.3, "lifetime_ps": 61, "percent_of_heat": 2.9}, {"branch": 1, "at": "q = (0, 1/17, 1/9)", "equivalent_wavevectors": 6, "frequency_cm-1": 24, "speed_km_per_s": 3.3, "lifetime_ps": 64, "percent_of_heat": 2.7}, {"branch": 1, "at": "q = (1/17, 0, 1/9)", "equivalent_wavevectors": 6, "frequency_cm-1": 23, "speed_km_per_s": 3.1, "lifetime_ps": 68, "percent_of_heat": 2.5}, {"branch": 3, "at": "q = (0, 1/17, 1/9)", "equivalent_wavevectors": 6, "frequency_cm-1": 40, "speed_km_per_s": 5.4, "lifetime_ps": 21, "percent_of_heat": 2.3}, {"branch": 1, "at": "q = (1/17, 1/17, 0)", "equivalent_wavevectors": 6, "frequency_cm-1": 28, "speed_km_per_s": 3.0, "lifetime_ps": 65, "percent_of_heat": 1.9}], "heat_capacity_weighted_anharmonic_linewidth_percent_of_frequency": 2.7, "cubic_forces_at_classical_thermal_displacements_percent_of_harmonic": 25, "four_phonon_percent_of_heat_carrying_phonons_scattering": 8, "tunnelling_percent_of_conductivity": 4}, "ground_state": {"method": "r²SCAN+rVV10", "program": "dft", "energy_above_hull_meV_per_atom": 0, "magnetic_order": "none"}, "notes_on_the_results": {"notes": ["The conductivity would be 9% higher without four-phonon scattering, and 2% lower in the relaxation-time approximation.", "Our own correction for the longest sound waves, which phono3py's mesh samples poorly, gives 11% of the conductivity.", "Tunnelling isn't calculated again for the mean values without four-phonon scattering, with one isotope of each element and in grains, but is held at 0.13 W/(m K).", "By the fitted force constants, the lowest optical mode at Γ is 107 cm⁻¹, moving the atoms mostly perpendicular to c, with 44% of its kinetic energy on Ba, 29% on Mg and 27% on P; and the lowest mode of the waves that double the cell, at A, is 62 cm⁻¹, moving the atoms mostly perpendicular to c, with 92% of its kinetic energy on Ba.", "A separate calculation of its harmonic spectrum, by frozen waves, found no imaginary mode at its own wavevectors."]}, "run_times": {"this_property": ["Drawing of randomly displaced supercells: 1 s on 4 vCPUs (AMD EPYC).", "r²SCAN+rVV10 single point, 84 runs: from 8 s (20 atoms, 2×2×2 k-mesh) to 20 s (30 atoms, 2×2×2 k-mesh) on 4 vCPUs (AMD EPYC), summing to 20 min.", "r²SCAN+rVV10 single point, 34 runs: from 6 s (25 atoms, 12 k-points) to 17 s (30 atoms, 3×3×3 k-mesh) on 16 vCPUs (AMD EPYC), summing to 4.7 min.", "r²SCAN DFPT permittivity and Born charges with their ground state (5 atoms, 144 k-points, further k-points of its own for the field's response): 28 s on 4 vCPUs (AMD EPYC).", "phono3py and FourPhonon, phonon Boltzmann transport with three-phonon scattering and randomly sampled four-phonon processes, after a fit of force constants to given forces (5 atoms, 2,601 three-phonon q-points): 3.0 min on 16 vCPUs (AMD EPYC).", "Together these used 3.4 vCPU-hours."]}}